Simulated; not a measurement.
{"formula": "Zr2MnAl", "space_group": "P4/mmm", "property": "magnetic ground state among collinear orders", "method": {"name": "r²SCAN", "program": "dft", "known_error": "On metals of V to Ni other than oxides and halides in our tests, it told rightly whether a magnet has a net moment or is an antiferromagnet in 82 of 96, made strong magnets' net moments 14% too large on average, and gave moments to 13 of 22 that have no magnetic order. Its competing phases and elements may have used any of our builds. Put on one zero, their energies agreed within 0.13 meV per atom in nine of ten, but about one magnetic run in fifty ended in another state."}, "notes": ["The moments are spins alone, and a site's is that within a sphere whose radius is about 0.4 of its atom's shortest bond.", "Plain r²SCAN's moments in the antiferromagnetic metals that we tested were about right where the measured ones are large, but 1 to 2 μB too high where those are about 2 μB or less. Plain r²SCAN also gives moments, small or large, to many metals that have no magnetic order."], "caution": "Some of these results are doubtful; see the notes after them.", "structure": {"cell": {"a": 3.085, "c": 8.046}, "sites": [["Zr", "2g", 0, 0, 0.2475], ["Mn", "1c", 0.5, 0.5, 0], ["Al", "1d", 0.5, 0.5, 0.5]], "relaxed_in": "r²SCAN", "starting_structure": "a calculated one from the Alexandria database"}, "values": {"magnetic_order": "antiferromagnetic", "kind_of_order_is_decided_in_this_method": true, "net_moment_μB_per_formula_unit": 0.0, "site_moments_μB": {"Zr": [0.35, -0.35], "Mn": [3.75, -3.75]}, "list_of_orders": [{"order": "the ground state's order (spins opposed in none of the Mn–Mn pairs at 3.08 Å and all at 8.05 Å)", "energy_meV_per_magnetic_atom": -46}, {"order": "parallel spins", "energy_meV_per_magnetic_atom": 0}, {"order": "spins opposed in half of the Mn–Mn pairs at 3.08 Å and all at 8.05 Å", "energy_meV_per_magnetic_atom": 150}, {"order": "spins opposed in all of the Mn–Mn pairs at 3.08 Å and all at 8.05 Å", "energy_meV_per_magnetic_atom": 208}]}, "ground_state": {"method": "r²SCAN", "program": "dft", "energy_above_hull_meV_per_atom": 103}, "notes_on_the_results": {"notes": ["By their coarse meshes of k-points, the list's energies can be several meV off.", "The crystal's relaxation moved far from the starting structure.", "Spins are parallel out to 6.90 Å, and opposed in all of the Mn–Mn pairs at 8.05 Å and in all at 8.62 Å. The spins form alternating (001) layers, 8.0 Å apart.", "This is the lowest state found from 17 collinear starts. The list's distances and energies, per Mn, are from rougher runs with fewer k-points, on one structure close to the final one. With the two compared states relaxed and with the full k-points, this state lies 50 meV per Mn below parallel spins. The list leaves out further states, from +211 up."]}}